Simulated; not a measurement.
{"formula": "Bi2MoO4(TeO3)2", "space_group": "C2/c", "property": "spin–orbit splittings at the band edges", "method": {"name": "r²SCAN with spin–orbit coupling", "program": "dft", "known_error": "In our tests on 11 semiconductors with no atom heavier than tellurium, r²SCAN's split-off energies were typically 5% under the measured ones (in Carrier and Wei, arXiv:cond-mat/0403409), while its gaps are usually too narrow, and its spin splittings have had only one test against measurement (Sakano et al., arXiv:1205.3005)."}, "notes": ["The bands, and so the gap, were made self-consistent with spin–orbit coupling, with no atom moved.", "The crystal has an inversion, which with time reversal keeps every level twofold, so no band's spins are split.", "Coordinates of k are in the reciprocal axes of the conventional cell.", "The remaining notes are on the crystal's structure and ground state.", "Without spin–orbit coupling, a wide gap in r²SCAN+rVV10 of an oxide of Bi is typically within about 10% of the measured edge of absorption.", "With spin–orbit coupling a gap in r²SCAN+rVV10 is usually too narrow, so it needn't be nearer the real one than the gap without."], "caution": "The crystal's structure or ground state is in some doubt; see the notes after the results.", "structure": {"cell": {"a": 12.523, "b": 5.622, "c": 12.154, "beta": 90.75}, "sites": [["Bi", "8f", 0.0914, 0.2431, 0.0467], ["Mo", "4e", 0, 0.8131, 0.25], ["Te", "8f", 0.193, 0.2672, 0.358], ["O", "8f", 0.0023, 0.0926, 0.8994], ["O", "8f", 0.0758, 0.3933, 0.4379], ["O", "8f", 0.1093, 0.3796, 0.7405], ["O", "8f", 0.1173, 0.1135, 0.2436], ["O", "8f", 0.2185, -0.0018, 0.4495]], "relaxed_in": "r²SCAN+rVV10", "starting_structure": "a guess, made by putting other elements into another crystal's structure, and relaxing or resizing it with learned potentials"}, "values": {"r²SCAN_gap_without_the_coupling_eV": 2.63, "r²SCAN_gap_with_the_coupling_eV": 2.48, "valence_top_at": "zone-boundary point k = (1, 0, 0)", "conduction_bottom_at": "zone-boundary point k = (0.5, 0.5, 0)", "valence_spin_splitting_meV": 0, "valence_spin_splitting_coefficient_α_eV_Å": 0, "conduction_spin_splitting_meV": 0, "conduction_spin_splitting_coefficient_α_eV_Å": 0}, "ground_state": {"method": "r²SCAN+rVV10", "program": "dft", "energy_above_hull_meV_per_atom": 0, "magnetic_order": "none"}, "notes_on_the_results": {"notes": ["Without the coupling, neither edge is a threefold level that lies clear of the other bands, so no split-off energy is given.", "The remaining notes are on the crystal's structure and ground state.", "The ground state's band edges weren't searched for again with spin–orbit coupling, so its gap with that may be too wide."]}, "run_times": {"this_property": ["r²SCAN single point (30 atoms, 24 k-points): 16 s on 4 vCPUs (AMD EPYC).", "r²SCAN single point (30 atoms, 108 k-points): 18 s on 16 vCPUs (AMD EPYC).", "r²SCAN single point with band energies, 2 runs (30 atoms, 24 k-points): 8 s (bands at 12 k-points) and 14 s (bands at 44 k-points) on 16 vCPUs (AMD EPYC).", "r²SCAN+SOC single point with band energies (30 atoms, 24 k-points, with a search for the band edges over many further k-points): 36 s on 16 vCPUs (AMD EPYC).", "Together these used 21 vCPU-minutes."]}}